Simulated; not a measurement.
{"formula": "BaCa2F7", "space_group": "C2/m", "property": "magnetic ground state among collinear orders", "method": {"name": "r²SCAN", "program": "dft", "known_error": "On insulators without a U in our tests, it told rightly whether a magnet has a net moment or is an antiferromagnet in 124 of 135, missed measured ordered moments by 0.4 μB on average, and gave an order to 9 of 22 that really have none. Its competing phases and elements may have used one too. Put on one zero, their energies agreed within 0.13 meV per atom in nine of ten, but about one magnetic run in fifty ended in another state."}, "notes": ["The moments are spins alone, and a site's is that within a sphere whose radius is about 0.4 of its atom's shortest bond.", "A label such as F1 counts that element's sites, in the structure's order.", "Where the moments lie on non-metals, the gap in r²SCAN can be far narrower than a hybrid functional's."], "caution": "Some of these results are doubtful; see the notes after them.", "structure": {"cell": {"a": 18.167, "b": 4.026, "c": 3.948, "beta": 99.65}, "sites": [["Ba", "2a", 0, 0, 0], ["Ca", "4i", 0.3252, 0, 0.3082], ["F", "2d", 0, 0.5, 0.5], ["F", "4i", 0.1099, 0, 0.6461], ["F", "4i", 0.2571, 0, 0.7551], ["F", "4i", 0.4046, 0, 0.8411]], "relaxed_in": "r²SCAN", "starting_structure": "a calculated one from the Alexandria database"}, "values": {"magnetic_order": "ferromagnetic", "kind_of_order_is_decided_in_this_method": true, "net_moment_μB_per_formula_unit": 1.0, "magnetisation_T": 0.082, "site_moments_μB": {"F1": 0.47, "F2": 0.04, "F4": 0.22}, "list_of_orders_from_another_structure_or_filling": [{"order": "parallel spins", "energy_meV_per_magnetic_atom": 0}, {"order": "spins opposed in none of the F–F pairs at 3.98 Å and half at 9.35 Å", "energy_meV_per_magnetic_atom": 9.7}, {"order": "spins opposed in half of the F–F pairs at 3.98 Å and half at 9.35 Å", "energy_meV_per_magnetic_atom": 13.0}, {"order": "spins opposed in none of the F–F pairs at 3.98 Å and all at 9.35 Å", "energy_meV_per_magnetic_atom": 18.4}, {"order": "spins opposed in all of the F–F pairs at 3.98 Å and half at 9.35 Å", "energy_meV_per_magnetic_atom": 22}]}, "ground_state": {"method": "r²SCAN", "program": "dft", "energy_above_hull_meV_per_atom": 52}, "notes_on_the_results": {"notes": ["By their coarse meshes of k-points, the list's energies can be several meV off.", "The runs in the list of orders had another structure, spin state or filling of the orbitals than the ground state, so their energies don't measure the coupling of its spins.", "The crystal's relaxation began in space group I4/mmm with 10 atoms in the primitive cell, and didn't keep that symmetry.", "This is the lowest state found from six collinear starts. The list's distances and energies, per magnetic atom, are from rougher runs with fewer k-points, on the structure to which parallel spins first relaxed. With the two compared states relaxed and with the full k-points, the best other state lies 1.9 meV per magnetic atom higher. The list leaves out the state without moments, which lies at +149. The atoms that count as magnetic here are 1/7 of the F.", "Parallel spins gain 63 meV per magnetic atom by a distortion that changes the crystal's symmetry, to which an opposed order led, and the comparison allows for that."]}}